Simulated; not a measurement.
{"formula": "Ca2Ru2Zn15", "space_group": "R-3m", "property": "electric field gradients and quadrupole couplings", "method": {"name": "r²SCAN", "program": "dft", "known_error": "In our tests on 74 crystals, none a known magnet or with a U, 83 quadrupole couplings lay typically 10% from the measured ones, but small ones can be far off, and in four salts with nearly degenerate d orbitals Fe's Mössbauer splittings were mostly 1.6 to 3 times too large."}, "notes": ["The gradients are for atoms at rest. Vzz is the tensor's principal value of largest size. A coupling is the size of eQVzz/h, for the isotope's tabulated quadrupole moment Q (Stone, IAEA, INDC(NDS)-0833, 2021). A site's number counts its element's sites in the structure's order.", "The gradients are those of the magnetic state, whose order, uneven filling of the orbitals or slight distortion can give a site a gradient or an asymmetry that the structure's symmetry forbids. Where it makes a site's atoms differ, the largest is given. An NQR line leaves out the hyperfine field of that order, which would split it.", "The remaining notes are on the crystal's structure and ground state.", "r²SCAN can give a metal moments that are too large, or that the real one lacks, and can choose the wrong order."], "caution": "Some of these results are doubtful; see the notes after them.", "values": {"sites": {"Ca": {"Vzz_1e21_V_per_m2": -0.02}, "Ru": {"Vzz_1e21_V_per_m2": 10.5, "asymmetry": 0.01, "isotope": "101Ru", "quadrupole_coupling_size_MHz": 117, "highest_NQR_line_MHz": 35.0}, "Zn1": {"Vzz_1e21_V_per_m2": -3.84, "asymmetry": 0.64, "Vzz_axis": "towards a neighbouring Ru", "isotope": "67Zn", "quadrupole_coupling_size_MHz": 11.3, "highest_NQR_line_MHz": 3.18}, "Zn2": {"Vzz_1e21_V_per_m2": 0.78, "asymmetry": 0.66, "Vzz_axis": "at 79° to its shortest bond (to Zn)", "isotope": "67Zn", "quadrupole_coupling_size_MHz": 2.31, "highest_NQR_line_MHz": 0.646}, "Zn3": {"Vzz_1e21_V_per_m2": 2.61, "asymmetry": 0.67, "Vzz_axis": "at 86° to its shortest bond (to Zn)", "isotope": "67Zn", "quadrupole_coupling_size_MHz": 7.7, "highest_NQR_line_MHz": 2.15}}}, "structure": {"cell": {"a": 8.954, "c": 12.797}, "sites": [["Ca", "6c", 0, 0, 0.3404], ["Ru", "6c", 0, 0, 0.0964], ["Zn", "9d", 0.5, 0, 0.5], ["Zn", "18f", 0.2878, 0, 0], ["Zn", "18h", 0.1644, 0.8356, 0.1807]], "relaxed_in": "r²SCAN", "starting_structure": "a calculated one from the Alexandria database"}, "ground_state": {"method": "r²SCAN", "program": "dft", "energy_above_hull_meV_per_atom": 46, "magnetic_order": "antiferromagnetic", "kind_of_order_is_decided_in_this_method": false}, "notes_on_the_results": {"notes": ["At Zn2, a coarser mesh of k-points changes the gradient by 15%.", "At Ca and Ru, a coarser mesh of k-points may change the gradient by up to a quarter, or by 0.04 × 10²¹ V/m² where it is small.", "At Ca the asymmetry comes out as 0.96, and 43Ca's coupling and highest NQR line as 0.017 and 0.003 MHz. Only Vzz is given as a value, and it shows only that the gradient is near zero, since in a metal so small a one may be mostly the k-mesh's noise.", "Where the asymmetry is near 1, Vzz's sign and axis say little.", "The remaining notes are on the crystal's structure and ground state.", "The magnetic order is undecided, since the lowest states are too close to rank with confidence.", "The ground state leaves out spin–orbit coupling, which is strong on Ru, and can change or remove the moments, and with them the order and any gap."]}, "run_times": {"this_property": ["r²SCAN single point with electric field gradients, 2 runs (38 atoms, spin-polarised): 71 s (96 k-points) and 1.8 min (192 k-points) on 16 vCPUs (AMD EPYC)."]}}